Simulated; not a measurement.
{"formula": "CsInP2O7", "space_group": "P2_1/c", "property": "elastic stiffness", "method": {"name": "r²SCAN, from the stresses under small strains with the atoms relaxed, at 0 K", "program": "dft", "known_error": "In our tests of r²SCAN on semiconductors and insulators without moments, the bulk modulus was typically 6% from the measured one (167 crystals), and the shear modulus 4%, mostly too high (57)."}, "notes": ["The remaining notes are on the crystal's structure and ground state.", "The gap in r²SCAN is typically 20 to 30% too narrow, by our tests."], "caution": "Some of these results are doubtful; see the notes after them.", "structure": {"cell": {"a": 7.756, "b": 10.424, "c": 8.648, "beta": 104.6}, "sites": [["Cs", "4e", 0.1944, 0.1968, 0.0443], ["In", "4e", 0.2382, 0.6012, 0.2577], ["P", "4e", 0.1327, 0.593, 0.8299], ["P", "4e", 0.4274, 0.6291, 0.6834], ["O", "4e", 0.0021, 0.0028, 0.2303], ["O", "4e", 0.0852, 0.7283, 0.7657], ["O", "4e", 0.1512, 0.5811, 0.006], ["O", "4e", 0.3193, 0.6009, 0.5156], ["O", "4e", 0.3249, 0.5575, 0.8007], ["O", "4e", 0.3861, 0.0724, 0.7741], ["O", "4e", 0.4419, 0.7291, 0.2272]], "relaxed_in": "r²SCAN", "starting_structure": "a measured one from the Crystallography Open Database"}, "values": {"bulk_modulus_GPa": null, "shear_modulus_GPa": null, "young_modulus_GPa": null, "poisson_ratio": null, "elastically_stable": null, "elastic_constants_GPa": null, "density_g_per_cm3": 4.14}, "ground_state": {"method": "r²SCAN", "program": "dft", "energy_above_hull_meV_per_atom": 0, "magnetic_order": "none"}, "notes_on_the_results": {"notes": ["A strain of about 1% moves atoms by up to 0.28 Å, too far for the stresses to be taken as linear in it, so there are no reliable elastic constants. The crystal is very soft along that motion, or unstable. Atoms of the site O3, counting that element's sites in the structure's order, move furthest, one of them roughly along [1−10], under the strain ε₂ = −1%, ε₄ = +1.5% (x along a and y in the plane of a and b).", "A linear fit to the stresses all the same gives, in GPa, C₁₁ = 83.2, C₁₂ = 31.1, C₁₃ = 37.8, C₂₂ = 79.0, C₂₃ = 29.7, C₃₃ = 121, C₄₄ = 18.7, C₅₅ = 30.3, C₆₆ = 51.2, C₁₅ = 0.6, C₂₅ = 2.1, C₃₅ = 3.4, C₄₆ = −1.5 (atoms relaxed under strains of about 1%, x along a and y in the plane of a and b). Hill's mean of those gives a bulk modulus of 52.4 GPa and a shear modulus of 30.5 GPa. These numbers may be far off, and don't count as results."]}, "run_times": {"this_property": ["r²SCAN relaxation in a fixed cell for the elastic constants, 8 runs (44 atoms, 36 k-points): from 54 s (6 steps) to 85 s (8 steps) on 16 vCPUs (Intel Xeon), summing to 9.1 min."]}}